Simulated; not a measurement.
{"property": "XPS core-level shifts at a defect", "host": "β-Si₃N₄", "formula": "Si3N4", "space_group": "P6_3/m", "defect": "C on a site of Si next to Ge on a site of Si", "symbol": "C_Si–Ge_Si(0)", "charge": 0, "series": ["Core-level shifts of C in β-Si₃N₄", "Core-level shifts of Ge in β-Si₃N₄", "Core-level shifts of the host's atoms around a guest on a site of Si next to Ge on a site of Si in β-Si₃N₄"], "method": "Every value is calculated by DFT, and not measured, in the plane-wave PAW program VASP 6.6.1. The cell has 168 sites, on a lattice from r²SCAN in our DFT code, with one mean-value k-point, a cutoff of 410 eV, a finer grid for the density than usual and the PAW files C, Ge_d_GW, N and Si_GW. The start is the lowest state of this charge in an earlier search of many sites, shapes and spins, in r²SCAN and HSE06. Its relaxation is in the meta-GGA r²SCAN, as a closed shell. That state's bonds, charges and core levels are used to choose at most three atoms, within 5.5 Å of the defect. On that structure, r²SCAN, the screened hybrid HSE06 and the GGA PBEsol give each one's binding energy as the difference of two total energies (ΔSCF), without and with a whole core hole. Its electron leaves the cell, the valence electrons relax, and the atoms and the other core electrons are held. The hole has no spin, and there is no spin–orbit coupling. Such an energy holds a constant of the PAW file, so only its shift is given, from a reference in the same supercell. Our own code aligns each cell with the perfect one by its far atoms' core levels, and takes out the potential of a charged defect's images, as Kumagai and Oba's point charges (Phys. Rev. B 89, 195205) in the crystal's calculated static permittivity. Bader charges are from critic2, with the smooth valence density summed in the whole density's basins, so they can differ from all-electron ones. The warm-ups start from neutral atoms' density, which in a charged cell draws a harmless warning from VASP's mixer (BRMIX).", "definitions": "A positive shift is to a higher binding energy. It's that between two peaks of one sample, with one Fermi level, in the limit of few defects. A defect that moves the Fermi level also moves all the peaks together, which isn't counted. A charged defect's own potential is counted, with no screening by free carriers or by a nearby defect of the other sign. The initial-state part is from the Kohn–Sham core level in the ground state, and the screening part is the rest, which is negative where the electrons screen the hole better than at the reference. The final state is the one that an SCF with a closed shell reached, and there are no satellites, widths or intensities. Few atoms lie beside a dilute defect, so a shift doesn't show that its peak could be seen. A small v is a vacancy.", "lab_check": "This method missed its lab check, whose mark was a mean miss of 25%. On 36 shifts of a host's atom with one or two known bonds changed, r²SCAN's mean miss was 0.63 eV, or 56% of the measured shifts' mean size (59% in HSE06 and 52% in PBEsol). Of the 34 that were measured at 0.3 eV or more, it gave 33 the right sign and 1 almost no shift, but it gave the smaller shift of Si–H in silicon the wrong sign. All are lines of O, C, Si, Ge or As, so no metal's line was checked, and none was measured at a lone defect in a bulk crystal. They are of the same bond at a surface, at an interface or in a film, where its strain, screening and charge differ. Our shift was too large in 13 of the 14 where our defect was charged (mostly O–H), and too small in 15 of the 22 where it was neutral. On 6 shifts between two forms of a guest, mostly in heavily doped or implanted samples, r²SCAN's mean miss was 2.55 eV (89%), with every sign right. Most of that miss is from two shifts in SiO₂ between forms of opposite charge, which it made about 2.5 times too large.", "known_error": "In our tests in r²SCAN, a cell about twice as large moved 35 shifts at 16 charged defects by a mean 0.02 eV (1.5% of their mean size) and at most 0.08, and 12 shifts at 6 neutral ones by a mean 0.04 eV (6%) and at most 0.15, at a deep defect in silicon. A cutoff of 600 eV with harder PAW files for the light elements moved 20 shifts by a mean 0.01 eV (0.7%). Like atoms' core levels in the perfect cells differ by up to 0.04 eV, and mostly by under 0.01, so a shift of under 0.1 eV means little. Searching 61 defects again, with three times the random moves, found a lower state at 7 of their 183 stable charges (4%).", "lines": [{"line": "C 1s", "atom": "C1", "which": "the defect's own C", "neighbours_in_r²SCAN": "4 N at 1.50 to 1.56 Å", "Bader_charge_in_r²SCAN_e": 1.21, "against": "the line of C_Si(0) in the same crystal", "shift_eV": {"r²SCAN": 0.01, "HSE06": 0.01, "PBEsol": 0.01}, "agreement_between_methods": "The three methods agree that it's within 0.1 eV of zero. They span 0.00 eV.", "parts_in_r²SCAN_eV": {"initial_state": -0.01, "screening": 0.02}, "alignment_and_images_included_in_r²SCAN_eV": -0.01, "reference_sites_in_r²SCAN": [{"neighbours": "4 N at 1.52 to 1.54 Å", "Bader_charge_e": 1.19}]}, {"line": "Ge 2p", "atom": "Ge2", "which": "the defect's own Ge", "neighbours_in_r²SCAN": "4 N at 1.82 to 1.85 Å", "Bader_charge_in_r²SCAN_e": 2.17, "against": "the line of Ge_Si(0) in the same crystal", "shift_eV": {"r²SCAN": 0.04, "HSE06": 0.05, "PBEsol": 0.03}, "agreement_between_methods": "The three methods agree that it's within 0.1 eV of zero. They span 0.02 eV.", "parts_in_r²SCAN_eV": {"initial_state": 0.06, "screening": -0.02}, "alignment_and_images_included_in_r²SCAN_eV": -0.08, "reference_sites_in_r²SCAN": [{"neighbours": "4 N at 1.82 Å", "Bader_charge_e": 2.19}]}, {"line": "N 1s", "atom": "N3", "which": "the N whose bonds the defect changes most, or one of several such, which is on or near a site of its own, 1.5 Å from the nearest part of the defect", "neighbours_in_r²SCAN": "1 C at 1.50 Å, 1 Si at 1.76 Å and 1 Ge at 1.84 Å", "Bader_charge_in_r²SCAN_e": -1.61, "against": "the line of N on the same kind of site in the perfect crystal", "shift_eV": {"r²SCAN": 0.56, "HSE06": 0.59, "PBEsol": 0.57}, "shift_from_the_mean_line_of_all_its_sites_eV": {"r²SCAN": 0.26, "HSE06": 0.29, "PBEsol": 0.29}, "agreement_between_methods": "The three methods agree on the sign. They span 0.03 eV, or 5% of their mean size.", "parts_in_r²SCAN_eV": {"initial_state": 0.89, "screening": -0.33}, "alignment_and_images_included_in_r²SCAN_eV": -0.09, "reference_sites_in_r²SCAN": [{"share": 0.75, "neighbours": "3 Si at 1.73 to 1.74 Å", "Bader_charge_e": -2.33, "shift_from_the_mean_eV": 0.1}, {"is_this_atom's": true, "share": 0.25, "neighbours": "3 Si at 1.73 Å", "Bader_charge_e": -2.33, "shift_from_the_mean_eV": -0.3}]}], "structure_in_r²SCAN": {"shape": "One C lies on a 4-fold site of Si, with 4 N at 1.50 to 1.56 Å. One Ge lies on a 4-fold site of Si, with 4 N at 1.82 to 1.85 Å. Those two atoms are 2.89 Å apart.", "largest_force_eV_per_Å": 0.03, "triplet_above_the_closed_shell_at_this_structure_and_k_point_eV": 4.69, "nearest_and_most_shifted_atoms": {"columns": "atom, x, y and z (Å from the defect's middle), Bader charge (e), and initial-state shift (eV; C 1s, Ge 2p, N 1s and Si 2p) from its own site in the perfect crystal, or for one of the defect's own atoms from its reference", "rows": ["C1 -0.547 1.338 0.002 +1.21 -0.01", "Ge2 0.548 -1.338 -0.002 +2.17 +0.06", "N3 0.698 0.501 0.002 -1.61 +0.89", "N4 -0.586 2.181 1.282 -1.84 +0.70", "N5 -0.586 2.182 -1.279 -1.84 +0.70", "N6 -1.772 0.375 0.001 -1.85 +0.79", "N7 -0.215 -1.947 1.540 -2.10 +0.07", "N8 -0.215 -1.948 -1.543 -2.10 +0.07", "N9 2.240 -2.088 -0.004 -2.12 +0.15", "Si10 -0.518 1.302 -2.822 +3.10 +0.11", "Si11 -0.519 1.302 2.826 +3.10 +0.11", "Si12 2.375 1.026 0.006 +3.10 +0.08", "Si13 0.641 -1.444 2.940 +3.12 -0.12", "Si14 0.642 -1.446 -2.944 +3.12 -0.12", "Si15 -0.748 3.935 1.401 +3.10 +0.08", "Si16 -0.749 3.936 -1.402 +3.10 +0.08", "Si17 -2.685 -0.153 1.434 +3.10 +0.14", "Si18 -2.686 -0.153 -1.432 +3.10 +0.14", "N19 2.299 2.735 0.006 -2.34 -0.18"]}, "references": {"C_Si(0)": "One C lies on a 4-fold site of Si, with 4 N at 1.52 to 1.54 Å.", "Ge_Si(0)": "One Ge lies on a 4-fold site of Si, with 4 N at 1.82 Å."}, "primitive_cell_Å": ["0.0000 0.0000 -2.9061", "3.8027 -6.5865 0.0000", "-7.6055 0.0000 0.0000"], "supercell_matrix": [[0, 2, 1], [0, 1, -1], [-4, -1, 0]], "nearest_image_Å": 13.2}, "run_times": ["r²SCAN relaxation in VASP, with core levels and a triplet's single point, 3 runs (168 atoms): 635 to 869 s each on 16 vCPUs (AMD EPYC, Intel Xeon).", "r²SCAN relaxation of the perfect cell in VASP, with core levels (168 atoms): 312 s on 16 vCPUs (AMD EPYC).", "r²SCAN single point in VASP, and its Bader charges in critic2, 4 runs (168 atoms): 360 to 428 s each on 16 vCPUs (AMD EPYC).", "r²SCAN single points without a core hole and with each, in VASP, from a semilocal warm-up, 4 runs (168 atoms): 261 to 1,352 s each on 16 vCPUs (AMD EPYC, Intel Xeon).", "HSE06 single point without a core hole, in VASP, from a semilocal warm-up, 4 runs (168 atoms): 697 to 884 s each on 16 vCPUs (AMD EPYC, Intel Xeon).", "HSE06 single point with a core hole, in VASP, from a semilocal warm-up, 7 runs (168 atoms): 567 to 1,508 s each on 16 vCPUs (AMD EPYC, Intel Xeon).", "PBEsol single points without a core hole and with each, in VASP, from a semilocal warm-up, 4 runs (168 atoms): 326 to 699 s each on 16 vCPUs (AMD EPYC).", "PBEsol single point without a core hole, in VASP, from a semilocal warm-up (168 atoms): 283 s on 16 vCPUs (AMD EPYC)."]}